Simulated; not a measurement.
{"formula": "ZrC", "space_group": "Fm-3m", "property": "sound speeds, the Debye temperature, and rough estimates of the thermal conductivity", "method": {"name": "Christoffel's equation for sound, starting from the crystal as relaxed in optB88-vdW", "program": "VASP 6.6.1", "run_in": "optB88-vdW", "by_quantity": ["Debye temperature, longitudinal speed of sound, transverse speed of sound: optB88-vdW, from the elastic constants"], "in_general": "The elastic constants, from strained cells in the ground state's own method, give the speeds and the Debye temperature. Cahill's model gives the conductivity of a glass, and Slack's formula a rough one for the crystal, with no scattering calculated and the anharmonicity guessed from Poisson's ratio. In our test on 51 measured crystals, with r²SCAN's elastic constants, Slack's was typically off by a factor of 2.6, either way. The ground state's own program gives the stresses. Our own scripts fit the elastic constants to them, and apply the published formulas."}, "values": {"longitudinal_sound_speed_of_a_polycrystal_in_km/s": 8.22, "shear_sound_speed_of_a_polycrystal_in_km/s": 5.0, "Debye_mean_of_the_sound_speeds_in_km/s": 5.52, "highest_sound_speed_in_any_direction_in_km/s": 8.45, "lowest_sound_speed_in_any_direction_in_km/s": 4.82, "acoustic_impedance_of_a_polycrystal_in_MRayl": 53.9, "Debye_temperature_from_the_elastic_constants_in_K": 698, "least_lattice_thermal_conductivity_at_300_K_by_Cahill's_model_in_W/(m_K)": 1.37, "lattice_thermal_conductivity_at_300_K_by_Slack's_formula_in_W/(m_K)": null}, "structure": {"cell": {"a": 4.711}, "sites": [["Zr", "4a", 0, 0, 0], ["C", "4b", 0.5, 0.5, 0.5]], "relaxed_in": "optB88-vdW", "starting_structure": "a measured one from the Crystallography Open Database"}, "notes_on_the_results": {"notes": ["Sound, from the elastic constants by VASP's optB88-vdW: in a polycrystal 8.22 km/s lengthwise and 5.00 in shear, from a bulk modulus of 225 GPa, a shear modulus of 164 GPa and a density of 6.56 g/cm³. Its acoustic impedance is 53.9 MRayl.", "The three waves' speeds in km/s are 8.45, 4.82 and 4.82 along a. Over all directions they range from 4.82 to 8.45.", "Debye temperature: 698 K, from a mean speed of 5.52 km/s, which is over the single crystal's directions and weights the slowest waves most.", "Cahill's model gives 1.37 W/(m K) at 300 K for the conductivity that its lattice would have as a glass, which is roughly the least that it could have.", "In optB88-vdW it is a metal, whose electrons carry and scatter heat, so Slack's estimate is left out."]}, "run_times": {"this_calculation": ["The learned potential PET-OMat, finite-difference Hessian to precondition DFT's relaxation, 2 runs (2 atoms): 1 s each on 4 vCPUs (AMD EPYC).", "VASP, optB88-vdW relaxation in a fixed cell for the elastic constants, 2 runs (2 atoms, 25×25×25 k-mesh, 1 step): 98 s to 2.0 min each on 16 vCPUs (AMD EPYC).", "Together these used 58 vCPU-minutes."]}}